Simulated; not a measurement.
{"conductor": "Co (hcp)", "space_group": "P6_3/mmc (194)", "shape": "a free-standing (0001) film", "atoms_in_the_bare_cut's_repeat": "Co9", "nominal_thickness_nm_at_PBEsol's_lattice": 1.78, "series": ["The (0001) films of Co (hcp)", "Conductors' bare films of about 1.8 nm in thickness"], "about": "The ballistic conductance counts the channels that are open along the current, with the atoms at rest. It's the most that this perfect periodic structure could pass, with ideal contacts, and isn't a resistivity: a real line conducts far less once it's longer than a mean free path, and roughness can scatter its surface's states most.", "method": "Plane-wave PAW DFT in VASP, in PBEsol, r²SCAN and RPBE, at 450 eV, with the datasets Co, about 15 Å of vacuum and no dipole correction. The structure is PBEsol's, and in r²SCAN and RPBE it's scaled evenly to that method's own bulk volume, without being relaxed again. The self-consistent run, which gives the work function, has a Gaussian smearing of 0.06 eV, and k-points that span 60 Å or more. In its fixed potential we took the bands and their slopes at 980 k-points in PBEsol, on a mesh that is 2 times as fine near the Fermi level. Our own script then continued each level linearly across its cell of that mesh, found the chemical potential at 300 K, and averaged the number of open channels over the electrons' energies. The bulk's values are calculated likewise, along the same direction. The nominal thickness is that of a layer that holds the conductor's atoms at the bulk's mean volume for an atom. The excess energy is at 0 K, over as much of the bulk crystal as its atoms make. 1 fΩ m² is 10⁻¹⁵ Ω m², and one quantum is 77.5 µS.", "structure_found_by": "It's a flat cut through the crystal. It keeps PBEsol's bulk lattice along its plane, in the shortest repeat. PBEsol relaxed all its atoms, both as cut and from a shaken start with no symmetry. The shaken one ended no lower, to within 5 meV, so PBEsol then relaxed the other. Longer repeats and other packings weren't searched, so it needn't be the lowest form, and a real film might reconstruct or break up. PBEsol's relaxation has 0.1 eV of smearing, and k-points that span 40 Å or more. With those it also tried a start with parallel moments and one with mixed signs, and larger moments where a start didn't settle. As in the bulk, it was relaxed with moments, and the lowest state was kept. The other methods start from its moments. Each method's final run also started from larger moments, whose state is taken, with no further relaxation, if it's over 3 meV lower. Another magnetic order may be lower still.", "tests": "Our sums gave free electrons' exact conductance within 1% in one, two and three dimensions, but they can miscount at a node or a small gap, usually upwards, unless the mesh there is very fine. Several metals' bulk conductances are within about 1% of those that a second code, our DFT code, gave by another method, and CoSi's and CuAl2's within 3%. A finer mesh moved most tested bulks' by at most about 1%. In seven films, of Cu, Ru, Mo, NiAl, MoP, CoSi and NbAs, a cutoff of 600 eV, 5 Å more vacuum, denser k-points or a finer mesh for the bands moved r²SCAN's conductance by at most 1.1%, its excess energy by 0.4% and its work function by 0.03 eV (0.7%). ", "lab_check": "The conductance hasn't been checked against measurements. The work functions missed our check, on 24 clean faces of ten elements, in films of 1.5 nm or more, against Derry, Kern and Worth's recommended values (as arXiv:1902.07811 quotes them). On average r²SCAN's were 0.28 eV (5.9%) off, PBEsol's 0.20 eV (4.2%) and RPBE's 0.41 eV (8.7%), mostly too low, where our mark was 5%. Their changes between faces were 38 to 43% off, against a mark of 35%, though about 89% had the right sign.", "results": {"PBEsol": {"ballistic_conductance_along": {"[11-20]": {"in_quanta_of_2e2_over_h_per_nm_of_width": 26.8, "per_area_of_the_cross_section_per_fOhm_m2": 1.17, "the_bulk's_per_fOhm_m2": 1.12, "over_the_bulk's": 1.04, "quanta_with_the_chemical_potential_shifted_by_eV": {"-0.2": 26.4, "-0.1": 26.3, "+0.1": 27.7, "+0.2": 28.7}, "percent_in_the_up_spin": 44, "conductivity_over_the_bulk's_if_all_states_had_one_lifetime": 1.07}, "[1-100]": {"in_quanta_of_2e2_over_h_per_nm_of_width": 26.2, "per_area_of_the_cross_section_per_fOhm_m2": 1.14, "the_bulk's_per_fOhm_m2": 1.09, "over_the_bulk's": 1.05, "quanta_with_the_chemical_potential_shifted_by_eV": {"-0.2": 26.0, "-0.1": 25.8, "+0.1": 27.0, "+0.2": 27.9}, "percent_in_the_up_spin": 42, "conductivity_over_the_bulk's_if_all_states_had_one_lifetime": 1.07}}, "density_of_states_at_the_chemical_potential_per_eV_and_atom_of_the_conductor": 0.846, "the_bulk's_density_of_states": 0.832, "work_function_eV": 5.11, "excess_energy_eV_per_atom": 0.183, "excess_energy_per_nominal_surface_J_m2": 2.53, "moments_in_the_atoms'_spheres_muB": {"least": 1.56, "most": 1.69, "sum": 14.44}}, "r²SCAN": {"lengths_scaled_by": 1.0093, "ballistic_conductance_along": {"[11-20]": {"in_quanta_of_2e2_over_h_per_nm_of_width": 25.5, "per_area_of_the_cross_section_per_fOhm_m2": 1.1, "the_bulk's_per_fOhm_m2": 1.06, "over_the_bulk's": 1.03, "quanta_with_the_chemical_potential_shifted_by_eV": {"-0.2": 22.5, "-0.1": 23.8, "+0.1": 25.6, "+0.2": 25.5}, "percent_in_the_up_spin": 51, "conductivity_over_the_bulk's_if_all_states_had_one_lifetime": 1.07}, "[1-100]": {"in_quanta_of_2e2_over_h_per_nm_of_width": 24.7, "per_area_of_the_cross_section_per_fOhm_m2": 1.06, "the_bulk's_per_fOhm_m2": 1.03, "over_the_bulk's": 1.03, "quanta_with_the_chemical_potential_shifted_by_eV": {"-0.2": 21.8, "-0.1": 23.1, "+0.1": 24.7, "+0.2": 24.5}, "percent_in_the_up_spin": 49, "conductivity_over_the_bulk's_if_all_states_had_one_lifetime": 1.07}}, "density_of_states_at_the_chemical_potential_per_eV_and_atom_of_the_conductor": 0.766, "the_bulk's_density_of_states": 0.786, "work_function_eV": 4.94, "excess_energy_eV_per_atom": 0.162, "excess_energy_per_nominal_surface_J_m2": 2.2, "moments_in_the_atoms'_spheres_muB": {"least": 1.81, "most": 1.89, "sum": 16.49}}, "RPBE": {"lengths_scaled_by": 1.0247, "ballistic_conductance_along": {"[11-20]": {"in_quanta_of_2e2_over_h_per_nm_of_width": 25.9, "per_area_of_the_cross_section_per_fOhm_m2": 1.1, "the_bulk's_per_fOhm_m2": 1.07, "over_the_bulk's": 1.03, "quanta_with_the_chemical_potential_shifted_by_eV": {"-0.2": 24.8, "-0.1": 25.8, "+0.1": 26.5, "+0.2": 27.8}, "percent_in_the_up_spin": 46, "conductivity_over_the_bulk's_if_all_states_had_one_lifetime": 1.06}, "[1-100]": {"in_quanta_of_2e2_over_h_per_nm_of_width": 25.2, "per_area_of_the_cross_section_per_fOhm_m2": 1.07, "the_bulk's_per_fOhm_m2": 1.04, "over_the_bulk's": 1.03, "quanta_with_the_chemical_potential_shifted_by_eV": {"-0.2": 24.2, "-0.1": 25.3, "+0.1": 25.7, "+0.2": 26.9}, "percent_in_the_up_spin": 44, "conductivity_over_the_bulk's_if_all_states_had_one_lifetime": 1.06}}, "density_of_states_at_the_chemical_potential_per_eV_and_atom_of_the_conductor": 0.857, "the_bulk's_density_of_states": 0.903, "work_function_eV": 4.73, "excess_energy_eV_per_atom": 0.142, "excess_energy_per_nominal_surface_J_m2": 1.86, "moments_in_the_atoms'_spheres_muB": {"least": 1.65, "most": 1.76, "sum": 15.23}}}, "agreement_on_the_conductance_per_area": {"[11-20]": {"range_across_methods_as_percent_of_their_mean": 6, "it_is": "within 3% of the bulk's in at least one method"}, "[1-100]": {"range_across_methods_as_percent_of_their_mean": 7, "it_is": "within 3% of the bulk's in at least one method"}}, "inside_the_film": {"about": "In PBEsol. The shares of the conductance along [11-20] weigh each state by its projections on the atoms' spheres, which favour d orbitals.", "layers": 9, "spacings_of_the_top_layers_in_the_bulk_and_here_A": [[1.981, 1.924], [1.981, 2.015], [1.981, 1.968]], "percent_of_the_conductance_by_layer_from_the_top": [["Co", 12.6], ["Co", 9.5], ["Co", 12.2], ["Co", 10.1], ["Co", 11.3], ["Co", 10.1], ["Co", 12.2], ["Co", 9.5], ["Co", 12.6]]}, "structure_in_PBEsol": {"repeat_A": [[2.454, 0.0, 0.0], [1.227, 2.1252, 0.0]], "currents'_directions": {"[11-20]": [1.0, 0.0, 0.0], "[1-100]": [0.0, -1.0, 0.0]}, "atoms_A": [["Co", 1.227, 0.708, 7.506], ["Co", 2.454, 1.417, 9.43], ["Co", 1.227, 0.708, 11.445], ["Co", 2.454, 1.417, 13.413], ["Co", 1.227, 0.708, 15.4], ["Co", 2.454, 1.417, 17.387], ["Co", 1.227, 0.708, 19.355], ["Co", 2.454, 1.417, 21.37], ["Co", 1.227, 0.708, 23.294]], "their_moments_muB": [1.7, 1.61, 1.57, 1.58, 1.57, 1.58, 1.57, 1.61, 1.7]}, "run_times": ["PBEsol relaxation of a bulk crystal, in VASP, 2 runs (2 atoms): 19 to 57 s each on 16 vCPUs (AMD EPYC).", "PBEsol bands of a bulk crystal, in VASP (2 atoms): 169 s on 16 vCPUs (AMD EPYC).", "r²SCAN relaxation of a bulk crystal, in VASP, 2 runs (2 atoms): 47 to 175 s each on 16 vCPUs (AMD EPYC).", "r²SCAN bands of a bulk crystal, in VASP (2 atoms): 511 s on 16 vCPUs (AMD EPYC).", "RPBE relaxation of a bulk crystal, in VASP, 2 runs (2 atoms): 31 to 58 s each on 16 vCPUs (AMD EPYC).", "RPBE bands of a bulk crystal, in VASP (2 atoms): 154 s on 16 vCPUs (AMD EPYC).", "PBEsol relaxation of a film, in VASP, 3 runs (9 atoms): 175 to 871 s each on 16 vCPUs (AMD EPYC, Intel Xeon).", "PBEsol single point of a film, in VASP, 4 runs (9 atoms): 118 to 2,498 s each on 16 vCPUs (AMD EPYC, Intel Xeon).", "PBEsol bands of a film, in VASP (9 atoms): 1,552 s on 16 vCPUs (AMD EPYC).", "PBEsol single point of a bulk crystal, in VASP (2 atoms): 36 s on 16 vCPUs (AMD EPYC).", "r²SCAN bands of a film, in VASP (9 atoms): 4,205 s on 16 vCPUs (Intel Xeon).", "r²SCAN single point of a film, in VASP (9 atoms): 1,237 s on 16 vCPUs (AMD EPYC).", "r²SCAN single point of a bulk crystal, in VASP (2 atoms): 75 s on 16 vCPUs (AMD EPYC).", "RPBE bands of a film, in VASP (9 atoms): 2,480 s on 16 vCPUs (AMD EPYC).", "RPBE single point of a film, in VASP (9 atoms): 332 s on 16 vCPUs (Intel Xeon).", "RPBE single point of a bulk crystal, in VASP (2 atoms): 36 s on 16 vCPUs (AMD EPYC)."]}